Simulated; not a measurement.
{"formula": "AgPtF5", "space_group": "C2/c", "property": "large polarons", "method": {"name": "r²SCAN, by Fröhlich's model and Feynman's solution of it, from the band masses, the Born charges and the vibrations at Γ", "program": "dft", "known_error": "In our tests on six simple semiconductors and halides, the electrons' coupling lay within 20% of the value that follows from measurements in five (listed by Devreese, arXiv:cond-mat/0004497) and was half of it in CuCl (whose measured phonon we took from memory), and holes, edges of d or f bands and compounds of Pb, Bi or Po weren't tested."}, "notes": ["Spin–orbit coupling is left out. Where an edge is made of the levels of Pt, other than s levels, it can change that carrier's mass severalfold, and the other values change with the mass.", "Masses are in electron masses, at the polar phonons' energy from each band edge, and α is the Fröhlich coupling. The model leaves out short-range forces, which can trap a carrier whatever its α.", "Here k is in the reciprocal vectors of the cell that is given.", "The remaining notes are on the crystal's structure and ground state.", "r²SCAN puts Cu's and Ag's filled d levels too high, so such a compound's gap is typically 1 to 2 eV too narrow, and can close."], "caution": "Some of these results are doubtful; see the notes after them.", "structure": {"cell": {"a": 8.713, "b": 9.872, "c": 6.387, "beta": 126.97}, "sites": [["Ag", "4e", 0, 0.1294, 0.25], ["Pt", "4c", 0.25, 0.25, 0], ["F", "4e", 0, 0.66, 0.25], ["F", "8f", 0.1381, 0.0827, 0.0117], ["F", "8f", 0.2436, 0.3028, 0.2881]], "relaxed_in": "r²SCAN", "starting_structure": "a guess, made by putting other elements into another crystal's structure, and relaxing or resizing it with learned potentials"}, "values": {"electron_frohlich_coupling": 3.78, "electron_polaron_binding_meV": 114, "electron_polaron_mass_m_e": 9.8, "hole_frohlich_coupling": 3.72, "hole_polaron_binding_meV": 109, "hole_polaron_mass_m_e": 10, "mean_longitudinal_polar_phonon_meV": 28}, "ground_state": {"method": "r²SCAN", "program": "dft", "energy_above_hull_meV_per_atom": 0, "magnetic_order": "none"}, "notes_on_the_results": {"notes": ["ε∞ is 3.92 and ε₀ is 5.63, and 1/ε∞ − 1/ε₀, as a mean over directions, is 0.0785. The longitudinal polar modes that screen most lie between 11 and 74 meV. One mean stands for them only roughly.", "Electrons, at Γ: the conductivity mass is 2.8, and α uses ⟨√m⟩² = 4.0. Summed over the polar modes, α is 3.78, and with a mean phonon of 28 meV the length √(ħ/2mω) is 5.8 Å. The polaron is bound by 114 meV, and its mass is 9.8. With the band's anisotropy, the coupling adds to the polaron's mass, to first order, as α = 5.40 would in a round band. By direction and band, the masses run from about 1.2 to 18 or more, so one mass stands for them only roughly. So heavy a carrier, with so short a length, may really be a small polaron, which this model doesn't describe.", "Holes, at a point near k = (0.21, 0, 0.19): the conductivity mass is 4.0, and α uses ⟨√m⟩² = 4.0. Summed over the polar modes, α is 3.72, and with a mean phonon of 28 meV the length √(ħ/2mω) is 5.9 Å. The polaron is bound by 109 meV, and its mass is 10. With the band's anisotropy, the coupling adds to the polaron's mass, to first order, as α = 4.14 would in a round band. By direction and band, the masses run from about 2.1 to 7.5 or more, so one mass stands for them only roughly. So heavy a carrier, with so short a length, may really be a small polaron, which this model doesn't describe.", "Each band within 0.12 eV of an edge is calculated out to 0.4 Å⁻¹ from it, and interpolated smoothly between the calculated directions. The conductivity mass is from the carriers' mean squared speed in those bands, by Boltzmann's weights. Their kT is set to two fifths of the phonons' energy, so that a parabolic band's current would be carried at that energy.", "For the coupling and the range of masses, a band is taken as a parabola in each direction, which understates α and the polaron's mass where it flattens further out. Where it doesn't reach the phonons' energy, the parabola is fitted where it comes nearest to that, and is rough. In the coupling, a split-off band counts by its Boltzmann factor at 300 K, or is left out if it's over 0.04 eV away and flat in some direction. A polaron's mass is the conductivity mass times the factor that Feynman's whole solution gives for the ellipsoid that best fits its band.", "With so narrow a calculated gap, ε∞ and a light band's mass can be far off, and the polarons' values with them."]}, "run_times": {"this_property": ["r²SCAN DFPT Γ-point phonons, permittivity and Born charges with their ground state (14 atoms, 168 k-points, further k-points of its own for the field's response): 4.0 min on 16 vCPUs (Intel Xeon).", "r²SCAN single point with band energies, 2 runs (14 atoms, 5×5×5 k-mesh): 21 s (bands at 105 k-points) and 23 s (bands at 197 k-points) on 16 vCPUs (Intel Xeon).", "r²SCAN single point with band energies, 4 runs (14 atoms, 5×5×5 k-mesh): from 15 s (bands at 8 k-points) to 18 s (bands at 15 k-points) on 4 vCPUs (Intel Xeon), summing to 66 s.", "r²SCAN single point with band energies, 5 runs (14 atoms, 5×5×5 k-mesh, bands at 15 k-points): 19 to 34 s each on 4 vCPUs (Intel Xeon), summing to 2.3 min.", "Together these used 89 vCPU-minutes."]}}